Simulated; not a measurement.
{"formula": "TmPtSb", "space_group": "F-43m", "property": "doping limits", "method": {"name": "r²SCAN supercells of the charged native defects, at one k-point, corrected for their size, and set against HSE06's band edges", "program": "VASP 6.6.1, with our DFT code for the band edges and the permittivity, and pydefect 0.10.1 for the correction", "known_error": "Where two crystals' limits differed by 0.75 eV or more, the one with the lower value had reached the higher measured carrier density in 26 of 26 p-type pairs, mostly against three oxides, and 36 of 47 n-type ones, and in wide gaps the limits can be too hopeful by 0.7 eV or more."}, "notes": ["A limit is the Fermi level at which the first of these native defects costs nothing, and says nothing of whether a dopant dissolves or is shallow.", "The remaining notes are on the crystal's structure and ground state.", "Tm is calculated as trivalent, with its 4f electrons held in the core, so their moment and levels are left out. Its PAW file is pslibrary's, regenerated with an added f projector that was set by agreement with VASP.", "Tm's empty 4f level may really lie below the conduction band, and narrow the gap.", "The ground state's band edges weren't searched for again with spin–orbit coupling, so its gap with that may be too wide. The ground state's two gaps alone don't show whether spin–orbit coupling has inverted the bands.", "With spin–orbit coupling a gap in r²SCAN is usually too narrow, unless the bands are inverted, so it needn't be nearer the real one than the gap without.", "The ground state's values with spin–orbit coupling are our DFT code's without it, plus the changes that VASP finds in r²SCAN, since our DFT code can't add it with our PAW files that hold 4f electrons in the core."], "caution": "The crystal's structure or ground state is in some doubt; see the notes after the results.", "structure": {"cell": {"a": 6.511}, "sites": [["Tm", "4a", 0, 0, 0], ["Pt", "4c", 0.25, 0.25, 0.25], ["Sb", "4b", 0.5, 0.5, 0.5]], "relaxed_in": "r²SCAN", "starting_structure": "a calculated one from the Materials Project"}, "values": {"host_band_gap_eV": 0.61, "p_type_limit_above_valence_band_eV": -1.54, "n_type_limit_below_conduction_band_eV": -0.64, "growth_for_these_limits": "the best for each doping"}, "ground_state": {"method": "r²SCAN", "program": "our DFT code", "energy_above_hull_meV_per_atom": 0, "magnetic_order_without_4f_moments": "none"}, "notes_on_the_results": {"notes": ["The limits are from vacancies of Tm, Pt and Sb; interstitial Tm, Pt and Sb; the antisites Tm on Pt, Tm on Sb, Pt on Tm, Pt on Sb, Sb on Tm and Sb on Pt. Net charges are in brackets, with any spin. The elements' usual charges are no guide here, so each is taken with its electrons paired at growing charges of both signs, up to one that is too great for it, and beyond 4 only as far as its ions' full charges lead. One that involves only Tm keeps its usual charge, though. Unpaired electrons are tried where one of those states has a level for them. A listed state needn't be the defect's stable one anywhere in the gap, and at a high charge may include carriers that the host traps beside it. A defect that rebuilds its bonds in a way that wasn't calculated may cost less, which would make a limit too hopeful. The supercell has 48 atoms, and its images lie 11.3 Å apart. There, at one mean-value k-point, away from Γ, VASP relaxed 125 defect structures with PBEsol, and then, with r²SCAN, each defect's best at each charge that it held. A relaxation stops, often at its first step in the second functional, once it is predicted to gain under 4 meV more in the first or 8 meV in the second, and that gain is counted. One that runs out of steps may have up to 50 meV left. The size correction (after Kumagai and Oba) uses a static permittivity of 16.8, from our DFT code's perturbation theory with r²SCAN. That functional gives this crystal a direct gap of only 0.29 eV, so the permittivity is a rough one, from a coarse k-mesh that avoids the points of high symmetry.", "Aligned by the mean electrostatic potential, HSE06's valence-band top lies 0.14 eV below r²SCAN's, and its conduction-band bottom 0.20 eV above r²SCAN's, whose gap is 0.28 eV with the supercell's settings. These values leave out spin–orbit coupling, which narrows the ground state's gap by 0.23 eV. The 4f electrons of Tm are held in the core, so any band edge, level or trapping that they would bring is left out. The chemical potentials are bounded by the crystal's competing phases, calculated in our DFT code with r²SCAN at 0 K. Any lower form of its own formula is ignored.", "p-type limit: −1.54 eV, counted from the valence-band top into the gap, and so inside the band. Only with the Fermi level there would interstitial Tm (3+), interstitial Pt (4+) and Sb on Pt (4+, spin 1/2) cost nothing. This is in the growth that favours p-type doping most, with chemical potentials, counted from the elements at 0 K, of −2.67 eV for Tm, −1.18 eV for Pt and −0.30 eV for Sb.", "In that growth, with the Fermi level at the valence-band top, the formation energies, in the order in which the donors would pin it, are 4.63 eV for interstitial Tm (3+), 6.18 eV for interstitial Pt (4+), 6.18 eV for Sb on Pt (4+, spin 1/2), 5.05 eV for interstitial Pt (3+, spin 1/2), 5.14 eV for interstitial Sb (3+), 5.36 eV for Sb on Pt (3+), 5.46 eV for Pt on Tm (3+), 3.87 eV for interstitial Pt (2+), 6.61 eV for Tm on Sb (3+, spin 1/2), 4.64 eV for Pt on Tm (2+, spin 1/2), 4.87 eV for Sb on Pt (2+, spin 1/2), 5.02 eV for the Sb vacancy (2+, spin 1/2), 7.80 eV for Tm on Pt (3+), 5.29 eV for interstitial Sb (2+, spin 1/2), 5.70 eV for Tm on Sb (2+), 3.23 eV for interstitial Pt (+, spin 1/2), 7.51 eV for Tm on Pt (2+, spin 1/2), 3.99 eV for Pt on Tm (+), 4.04 eV for the Sb vacancy (+), 4.09 eV for Pt on Sb (+), 4.84 eV for Sb on Pt (+), 5.07 eV for interstitial Sb (+), 5.26 eV for Tm on Sb (+, spin 1/2) and 7.48 eV for Tm on Pt (+). Where a defect costs more at a greater charge, by these energies it never takes that charge with the Fermi level in the gap. Interstitial Tm (3+) has 4 Sb at 2.90 Å, 4 Tm at 3.01 Å and 6 Pt at 3.19 Å.", "n-type limit: −0.64 eV, counted from the conduction-band bottom into the gap, and so inside the band. Only with the Fermi level there would the Tm vacancy (3−) cost nothing. This is in the growth that favours n-type doping most, with chemical potentials, counted from the elements at 0 K, of −1.39 eV for Tm, −1.51 eV for Pt and −1.24 eV for Sb, in equilibrium with solid TmSb from the Materials Project and solid TmPt from the Materials Project.", "In that growth, with the Fermi level at the conduction-band bottom, the formation energies, in the order in which the acceptors would pin it, are 1.91 eV for the Tm vacancy (3−), 2.30 eV for Pt on Sb (3−, spin 1), 3.08 eV for Pt on Sb (4−, spin 1/2), 1.70 eV for Tm on Sb (2−), 1.86 eV for Pt on Sb (2−, spin 1/2), 4.56 eV for the Sb vacancy (4−, spin 1/2), 3.64 eV for the Sb vacancy (3−, spin 1), 3.66 eV for Pt on Tm (3−), 2.48 eV for the Tm vacancy (2−, spin 1/2), 3.22 eV for the Sb vacancy (2−, spin 3/2), 3.46 eV for interstitial Pt (2−), 3.93 eV for Pt on Tm (2−, spin 1/2), 2.01 eV for Pt on Sb (−), 2.15 eV for Tm on Sb (−, spin 1/2), 6.66 eV for Tm on Pt (3−), 2.85 eV for the Sb vacancy (−), 5.76 eV for Tm on Pt (2−, spin 1/2), 3.27 eV for interstitial Pt (−, spin 1/2), 4.41 eV for Pt on Tm (−), 5.41 eV for Sb on Pt (−), 5.60 eV for Tm on Pt (−) and 6.26 eV for interstitial Sb (−). Where a defect costs more at a greater charge, by these energies it never takes that charge with the Fermi level in the gap. Around the Tm vacancy (3−), its 4 nearest Pt (at first 2.82 Å away) move about 0.1 Å outwards, and its 6 nearest Sb (at first 3.26 Å away) move about 0.1 Å inwards.", "The Pt vacancy (2+), the Pt vacancy (+), the Sb vacancy (3+), Tm on Sb (4+), Pt on Sb (3+), Pt on Sb (2+), Sb on Tm (2+) and Sb on Tm (+) are left out, since each doesn't hold that charge here, and takes electrons from the valence band or from distant atoms. The Pt vacancy (2−), the Pt vacancy (−), interstitial Pt (4−), interstitial Pt (3−), interstitial Sb (3−), interstitial Sb (2−), Tm on Sb (4−), Tm on Sb (3−), Sb on Tm (2−), Sb on Tm (−), Sb on Pt (3−) and Sb on Pt (2−) are left out, since each doesn't hold that charge here, and gives electrons to the conduction band or to distant atoms. Whether a defect holds a charge was tested only in PBEsol or r²SCAN, so a state that is left out might be held with the Fermi level between r²SCAN's band edge and HSE06's. Both limits lie beyond r²SCAN's own band edges, so such a state could pin the Fermi level sooner. A hole or an electron in a wide orbital that is made of a band's own states is taken to move with that band's edge from r²SCAN to HSE06. The formation energies above include that change, which is 0.42 eV for the Sb vacancy (2+, spin 1/2), 0.56 eV for interstitial Pt (4+), 0.42 eV for interstitial Pt (3+, spin 1/2), 0.20 eV for interstitial Sb (2+, spin 1/2), 0.56 eV for Tm on Sb (2+), 0.70 eV for Tm on Sb (3+, spin 1/2), 0.42 eV for Tm on Sb (+, spin 1/2), 0.56 eV for Pt on Tm (+), 0.56 eV for Pt on Tm (3+), 0.42 eV for Pt on Tm (2+, spin 1/2), 0.84 eV for Pt on Sb (+), 0.28 eV for Sb on Pt (4+, spin 1/2), 0.14 eV for the Tm vacancy (2−, spin 1/2), 0.59 eV for the Sb vacancy (3−, spin 1), 0.39 eV for the Sb vacancy (2−, spin 3/2), 0.98 eV for the Sb vacancy (4−, spin 1/2), 0.39 eV for interstitial Pt (2−), 0.20 eV for interstitial Pt (−, spin 1/2), 0.39 eV for Tm on Pt (3−), 0.14 eV for Tm on Sb (−, spin 1/2), 0.28 eV for Pt on Tm (−), 0.14 eV for Pt on Tm (2−, spin 1/2), 0.39 eV for Pt on Sb (3−, spin 1) and 0.78 eV for Pt on Sb (4−, spin 1/2). Far inside a band, a charge state that wasn't calculated can form first. So may one that the defect doesn't hold at the band's edge. Such a limit can therefore be too hopeful, by up to about 1 eV.", "The remaining notes are on the crystal's structure and ground state.", "Without spin–orbit coupling, a narrow gap in r²SCAN of a compound of Sb, Te, Hg or Tl can be too wide as well as too narrow."]}, "run_times": {"this_property": ["Our DFT code, r²SCAN single point (3 atoms, 5×5×5 k-mesh): 4 s on 4 vCPUs (AMD EPYC).", "Our DFT code, HSE06 single point (3 atoms, 6×6×6 k-mesh): 12 s on 16 vCPUs (AMD EPYC).", "Our DFT code, HSE06 single point with band energies (3 atoms, 6×6×6 k-mesh, bands at 2 k-points): 25 s on 16 vCPUs (AMD EPYC).", "Our DFT code, r²SCAN single point with band energies (3 atoms, 7×7×7 k-mesh, bands at 4 k-points): 5 s on 4 vCPUs (AMD EPYC).", "Our DFT code, r²SCAN DFPT permittivity and Born charges with their ground state (3 atoms, 5×5×5 k-mesh): 31 s on 4 vCPUs (AMD EPYC).", "Our DFT code, r²SCAN DFPT Γ-point phonons with their ground state (3 atoms, 5×5×5 k-mesh): 48 s on 4 vCPUs (AMD EPYC).", "pydefect, finite-size charge corrections, 189 runs: 2 to 3 s each on 4 vCPUs, summing to 6.5 min.", "Its runs, timed or not, include those on the perfect crystal, and any on an element, but not those behind its hull of competing phases."]}}